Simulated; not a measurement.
{"formula": "Rb2LiNpCl6", "space_group": "C2/m", "property": "magnetic ground state among collinear orders", "method": {"name": "r²SCAN+rVV10", "program": "dft", "known_error": "On compounds of Ce, Yb and the actinides in our tests, it told rightly whether a magnet has a net moment or is an antiferromagnet in 29 of 41, and gave moments to 30 of 43 that have no magnetic order."}, "notes": ["The moments are spins alone, and a site's is that within a sphere whose radius is about 0.4 of its atom's shortest bond.", "A partly filled 5f shell has several states in r²SCAN, and a calculation can end in one that is up to 0.1 eV per atom above the lowest, with another gap and another ranking of the magnetic orders. An order of the 5f electrons can distort a crystal far more here than it really does: in our tests it strained a cubic one by 3.5%.", "The moments on neptunium are the spins alone, without the orbital moment, which opposes the spin and is usually as large or larger. The real moments on neptunium, and their order, may be quite different, or they may vanish.", "r²SCAN puts the filled 5f levels of neptunium too high and the empty ones too low, so the real gap may be much wider than r²SCAN's, as it was by 1.5 to 2 eV in our tests of three dioxides."], "caution": "Some of these results are doubtful; see the notes after them.", "values": {"magnetic_order": "ferromagnetic", "kind_of_order_is_decided_in_this_method": false, "net_moment_μB_per_formula_unit": 4.0, "magnetisation_T": 0.17, "site_moments_μB": {"Np": 3.67}, "list_of_orders": [{"order": "parallel spins", "energy_meV_per_magnetic_atom": 0}, {"order": "spins opposed in 2/3 of the Np–Np pairs at 7.29 Å, half at 7.40 Å and none at 7.47 Å", "energy_meV_per_magnetic_atom": 0.1}, {"order": "spins opposed in 2/3 of the Np–Np pairs at 7.29 Å, half at 7.40 Å and all at 7.47 Å", "energy_meV_per_magnetic_atom": 0.2}, {"order": "spins opposed in 2/3 of the Np–Np pairs at 7.29 Å, none at 7.40 Å and all at 7.47 Å", "energy_meV_per_magnetic_atom": 0.2}]}, "structure": {"cell": {"a": 12.632, "b": 7.294, "c": 7.469, "beta": 125.04}, "sites": [["Rb", "4i", 0.256, 0, 0.7627], ["Li", "2a", 0, 0, 0], ["Np", "2d", 0, 0.5, 0.5], ["Cl", "4i", 0.2405, 0, 0.306], ["Cl", "8j", 0.0362, 0.243, 0.7944]], "relaxed_in": "r²SCAN+rVV10", "starting_structure": "a calculated one from the Alexandria database"}, "ground_state": {"method": "r²SCAN+rVV10", "program": "dft", "energy_above_hull_meV_per_atom": null}, "notes_on_the_results": {"notes": ["By their coarse meshes of k-points, the list's energies can be several meV off.", "The crystal's relaxation began in space group Fm-3m with 10 atoms in the primitive cell, and didn't keep that symmetry.", "The magnetic order is undecided, since the lowest states are too close to rank with confidence. One of them has opposed spins and no net moment, and the values are for another. The spins lie 7.3 Å or more apart and hardly couple, so they would be paramagnetic at all but the lowest temperatures.", "This is the lowest state found from six collinear starts. The list's distances and energies, per Np, are from rougher runs with fewer k-points, on the structure relaxed from parallel spins. With the full k-points, and relaxed only where that promised a gain, the best other state lies 0.1 meV per Np higher. The list leaves out further states.", "The crystal's relaxation moved far from the starting structure.", "The gap can differ in other magnetic orders that lie close in energy.", "The lower symmetry comes mainly from a tilt of the octahedra, and no other tilt was tried.", "The f electrons can settle in several states here, and a plain start needn't reach the lowest. So after a first relaxation and search of the magnetic orders, the DFT code searched for it, on coarse settings and with no symmetry imposed. The r²SCAN+rVV10 structure and order were then found again, starting from that search's orbitals. A lower state may still exist, as in a larger cell. The starts and orders that this record tells of are the second search's. Each search of the orbitals was also tried with a negligible U, of 10⁻⁶ eV, which can change where it ends. The crystal isn't compared with competing phases, since their orbitals weren't searched in that way. The ground state wasn't run with spin–orbit coupling."]}}